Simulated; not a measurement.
{"formula": "MnPd14Sb", "space_group": "P4/mmm", "property": "Mössbauer parameters", "of": {"nucleus": "121Sb"}, "method": {"name": "r²SCAN", "program": "dft", "known_error": "In our tests its isomer shifts missed 16 measured ones by 0.5 mm/s on average, and its quadrupole couplings missed 83 measured ones of various elements, three of them Sb's, by 10% in the median."}, "notes": ["The parameters are for atoms at rest. Velocities are for the γ ray of 37.13 keV. The coupling is eQVzz, for the ground level's tabulated quadrupole moment Q of −543 mb (Stone, IAEA, INDC(NDS)-0833, 2021).", "The hyperfine field rests on the calculated magnetic order, leaves out its orbital and dipolar parts, and isn't given as a value. At Sb in Pd₂MnSb it was 15% too large (Phys. Rev. C 13, OSTI 7362589).", "The isomer shift is against InSb, from the density at the nucleus by a straight line that is fitted to the measured shifts of 16 sites. In our tests that line put InSb itself at +0.47 mm/s, and not at zero. How well it ranks similar crystals hasn't been tested.", "Spin–orbit coupling is left out, which can move the gradients at and beside Sb. In our tests it moved some heavy elements' by next to nothing, and Bi's in Bi₂Se₃ by over half.", "The gradients are those of the magnetic state, whose order, uneven filling of the orbitals or slight distortion can give a site a gradient or an asymmetry that the structure's symmetry forbids.", "The remaining notes are on the crystal's structure and ground state.", "r²SCAN can give a metal moments that are too large, or that the real one lacks, and can choose the wrong order."], "values": {"sites": {"Sb": {"isomer_shift_mm_per_s": 1.91, "quadrupole_coupling_mm_per_s": 1.42, "Vzz_1e21_V_per_m2": -3.23, "asymmetry": 0, "Vzz_axis": "along c", "contact_hyperfine_field_T": null}}}, "structure": {"cell": {"a": 5.594, "c": 7.767}, "sites": [["Mn", "1a", 0, 0, 0], ["Pd", "1b", 0, 0, 0.5], ["Pd", "1d", 0.5, 0.5, 0.5], ["Pd", "2e", 0, 0.5, 0.5], ["Pd", "2f", 0, 0.5, 0], ["Pd", "8r", 0.2487, 0.2487, 0.2483], ["Sb", "1c", 0.5, 0.5, 0]], "relaxed_in": "r²SCAN", "starting_structure": "a calculated one from the Alexandria database"}, "ground_state": {"method": "r²SCAN", "program": "dft", "energy_above_hull_meV_per_atom": 11, "magnetic_order": "antiferromagnetic"}, "notes_on_the_results": {"notes": ["At Sb the calculation gives a contact hyperfine field of zero.", "By Löwdin's projections, Sb's valence shell holds 1.52 s and 3.13 p electrons, of which the p orbital along the axis of Vzz holds 1.05 electrons, and the two across it 1.04 each on average. These counts move charge from anions to cations, so they compare only between sites with like neighbours, and to about 0.03 electron. In our tests an imbalance of under 0.2 electron followed the gradient poorly. In a few test crystals an s electron was worth about −19 mm/s of shift, and a p electron +1."]}, "run_times": {"this_property": ["r²SCAN single point with electric field gradients, 2 runs (32 atoms, spin-polarised): 54 s (108 k-points) and 92 s (200 k-points) on 16 vCPUs (Intel Xeon).", "r²SCAN single point (32 atoms, 432 k-points, spin-polarised): 1.9 min on 16 vCPUs (AMD EPYC).", "Together these used 69 vCPU-minutes."]}}